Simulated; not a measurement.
{"formula": "LaYMg2", "space_group": "Fm-3m", "property": "plasma frequency and Fermi velocity", "method": {"name": "r²SCAN", "program": "The DFT code and BoltzTraP2 26.3.1", "known_error": "In our tests on 28 metals, its plasma frequencies missed the measured ones by 13% in the median and were mostly too high, most of all in the magnets Fe and FeSn, at 1.7 and 2.6 times the measured."}, "notes": ["BoltzTraP2 interpolated the bands from 72 irreducible k-points. The sums over the Fermi surface are at 300 K, without spin–orbit coupling. The plasma frequency is Drude's, unscreened. All electrons are taken to have one mean free path λ, which isn't calculated. Correlations that make electrons heavier are left out."], "values": {"plasma_frequency_eV": 3.17, "rms_fermi_velocity_1e5_m_per_s": 3.12, "resistivity_times_mean_free_path_1e-16_ohm_m2": 15.9}, "structure": {"cell": {"a": 7.792}, "sites": [["La", "4a", 0, 0, 0], ["Y", "4b", 0.5, 0.5, 0.5], ["Mg", "8c", 0.25, 0.25, 0.25]], "relaxed_in": "r²SCAN", "starting_structure": "a calculated one from the Alexandria database"}, "ground_state": {"method": "r²SCAN", "program": "dft", "energy_above_hull_meV_per_atom": 3, "magnetic_order": "none"}, "notes_on_the_results": {"notes": ["On their own k-mesh, these sums have 1.17 states per eV and atom at the Fermi level."]}, "run_times": {"this_property": ["r²SCAN single point with band energies, 3 runs (4 atoms, 7×7×7 k-mesh): from 5 s (bands at 35 k-points) to 12 s (bands at 320 k-points) on 4 vCPUs (AMD EPYC), summing to 24 s.", "BoltzTraP2, band interpolation and Boltzmann transport, 2 runs (4 atoms, 5 bands): 3 s (72 irreducible k-points) and 5 s (35 irreducible k-points) on 4 vCPUs (AMD EPYC).", "Together these used 2.1 vCPU-minutes."]}}